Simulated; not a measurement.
{"formula": "Sr7Mn4O12", "space_group": "P2_1/c", "property": "electronic permittivity and Born charges", "method": {"name": "HSE06 perturbation theory, with the ions held, on the structure from r²SCAN+U (U = 1.7 eV on Mn), in its magnetic order", "program": "dft", "known_error": "In our tests of HSE06 on 15 magnetic insulators, beside four in which it gave no value or didn't finish, the electronic permittivity was typically 6% from the measured one, and no crystal's mean error was much over 10%, except in two compounds of Eu, whose values were 20 and 51% too high."}, "notes": ["The indices and the reflectance, at normal incidence, hold well below the gap and above the vibrations, and the polarisability is by Clausius and Mossotti's relation. A single permittivity is a mean over directions, and the single index and the reflectance follow from the mean electronic permittivity. The principal indices are listed lowest first, and the birefringence is their spread.", "Tensors have x along a and y in the plane of a and b, and a Born tensor is that of the atom at its site's listed position, with a row for each direction of the field. An element's sites are numbered in the structure's order.", "The structure's stability wasn't tested in HSE06.", "The remaining notes are on the crystal's structure and ground state.", "In our tests on oxides, the gap in r²SCAN with a U missed measured ones by 0.5 eV on average, and was about as often too wide as too narrow.", "r²SCAN+U can choose the wrong magnetic order, or give one to a crystal that really has none."], "values": {"electronic_permittivity": 4.19, "refractive_index": 2.05, "principal_refractive_indices": [1.997, 2.019, 2.119], "birefringence": 0.121, "reflectance_below_the_gap": 0.118, "electronic_polarisability_Å3_per_formula_unit": 41.3, "electronic_permittivity_tensor": [[4.07, 0, -0.18], [0, 4.08, 0], [-0.18, 0, 4.41]], "born_charges_e": [{"site": "Sr1", "mean": 2.7, "tensor": [[2.11, -0.28, 0.33], [-0.42, 2.88, 0.03], [0.26, -0.04, 3.1]]}, {"site": "Sr2", "mean": 2.45, "tensor": [[2.5, -0.14, 0.06], [-0.15, 2.51, -0.15], [-0.03, -0.22, 2.35]]}, {"site": "Sr3", "mean": 2.56, "tensor": [[2.78, 0.24, 0.1], [0.14, 2.57, -0.07], [0.13, -0.09, 2.35]]}, {"site": "Sr4", "mean": 2.54, "tensor": [[2.74, -0.15, -0.14], [-0.2, 2.28, -0.08], [-0.09, 0.04, 2.6]]}, {"site": "Mn1", "mean": 1.76, "tensor": [[2.33, -0.41, -0.48], [-0.34, 1.32, -0.12], [-0.53, -0.15, 1.64]]}, {"site": "Mn2", "mean": 2.7, "tensor": [[3.07, 0.08, -0.62], [0.25, 2.54, 0.34], [-0.83, 0.4, 2.5]]}, {"site": "O1", "mean": -2.3, "tensor": [[-2.31, -0.29, -0.04], [-0.38, -1.85, -0.21], [0.22, -0.03, -2.72]]}, {"site": "O2", "mean": -2.09, "tensor": [[-2.77, -0.41, 0.13], [-0.57, -1.89, 0.01], [-0.24, -0.22, -1.62]]}, {"site": "O3", "mean": -2.32, "tensor": [[-1.96, -0.11, 0.39], [0, -2.62, -0.19], [0.35, -0.04, -2.38]]}, {"site": "O4", "mean": -2.13, "tensor": [[-2.47, 0.35, 0.04], [0.13, -1.76, 0.26], [0.48, 0.07, -2.15]]}, {"site": "O5", "mean": -2.28, "tensor": [[-1.91, 0.45, 0.33], [0.41, -2.69, -0.44], [0.31, -0.53, -2.23]]}, {"site": "O6", "mean": -2.26, "tensor": [[-3.03, -0.6, 0.08], [-0.61, -1.86, 0.15], [0.11, 0.21, -1.88]]}]}, "structure": {"cell": {"a": 6.957, "b": 9.649, "c": 10.038, "beta": 93.45}, "sites": [["Sr", "2a", 0, 0, 0], ["Sr", "4e", 0.1646, 0.1498, 0.2894], ["Sr", "4e", 0.3529, 0.0105, 0.6713], ["Sr", "4e", 0.5008, 0.6824, 0.4686], ["Mn", "4e", 0.07, 0.6581, 0.9344], ["Mn", "4e", 0.2631, 0.6753, 0.727], ["O", "4e", 0.0038, 0.6023, 0.738], ["O", "4e", 0.1723, 0.2293, 0.5299], ["O", "4e", 0.1792, 0.6664, 0.3295], ["O", "4e", 0.3245, 0.5772, 0.9272], ["O", "4e", 0.3362, 0.5223, 0.6239], ["O", "4e", 0.4925, 0.2429, 0.2875]], "relaxed_in": "r²SCAN+U (U = 1.7 eV on Mn)", "starting_structure": "a measured one from the Crystallography Open Database"}, "ground_state": {"method": "r²SCAN+U", "program": "dft", "energy_above_hull_meV_per_atom": 31, "magnetic_order": "antiferromagnetic"}, "run_times": {"this_property": ["HSE06 single point (46 atoms, 12 k-points, spin-polarised): 26 min on 16 vCPUs (AMD EPYC).", "HSE06 DFPT permittivity and Born charges with their ground state (46 atoms, 12 k-points, further k-points of its own for the field's response, spin-polarised): 30 min on 32 vCPUs (Intel Xeon).", "Together these used 23 vCPU-hours."]}}